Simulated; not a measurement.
{"film": "amorphous SiO₂ with one OH group to six Si", "guest": "Ag", "charge": "0", "method": "Plane-wave PAW DFT in our DFT code, at Γ, in fixed periodic cells with one added atom of the guest. Many starts were proposed by a learned potential, and r²SCAN found every structure here, with a cutoff of 330 eV, coarse grids and a held total spin. Energies are single points at those structures, with a free spin and the program's search for lower electronic states, in r²SCAN, r²SCAN+rVV10 and PBEsol at 570 eV, and in HSE06 and DD-PBE0 at 510 eV. (The cutoffs are smooth, and the program's warnings quote their upper ends, 10% higher.) Another method may prefer another site, spin or path than r²SCAN's. DD-PBE0 is PBE0 with 1/ε∞ of exact exchange, here 0.47. A full shell with a wide gap was tested for a magnetic state only in r²SCAN. There is no spin–orbit coupling, and no thermal or zero-point term. A cell's highest filled and lowest empty Kohn–Sham levels are given where they lie at the guest, shifted for its images, which can put them outside the gap.", "cells": "The film is modelled by 5 periodic cells, with no surface, which were chosen from 12 for a low energy and a wide gap. Each was built from chosen groups, with no dangling bond, by Wooten, Winer and Weaire's bond switching on our own rough springs, at a chosen 2.15 g/cm³, so its chemistry is assumed, and a deposited film has more defects. The learned potential PET-MAD-S 1.6 then relaxed each, with or without a brief anneal, and kept whichever of 60 or more local disturbances lowered it, and r²SCAN+rVV10 relaxed it to zero stress. This record uses 3 of them.", "check_against_measurements": "This film and charge haven't been checked. In the method's main check, which it missed, singly charged ions' barriers in SiO₂ and As₂Se₃ were about a quarter too low. Six looser comparisons were from 56% too low to 31% too high, and four disputed or doubtful measurements were missed by factors of 2 to 9.", "known_errors": "Cells' barriers scatter by a median 21% of their mean. A missed chain leaves a barrier too high, and a missed site too low. Searched twice as hard from another seed, 11 barriers under 2.8 eV moved by a mean of 7% (37% at worst). Higher ones are usually too high: 11 moved by a mean of 12% (39% at worst), mostly downwards. The RPA, at r²SCAN's structures, differed from 113 full shells' barriers by a mean of 4%, and VASP's r²SCAN from 14 barriers by 1%. In cells four times as large, 9 barriers at charge +1 moved by a mean of 1.4%, and 3 other saddles weren't found again. Real films have rarer and deeper traps, and other defects, than a few small cells do.", "film_alone": {"atoms_in_a_cell": {"Si": 36, "O": 75, "H": 6}, "density_g_per_cm3": 2.2, "r²SCAN_permittivity_at_Γ_as_a_median_of_three_cells": {"static": 3.94, "optical": 2.13}, "gap_at_Γ_eV": {"r²SCAN": 6.36, "r²SCAN+rVV10": 6.23, "PBEsol": 5.64, "HSE06": 7.5, "DD-PBE0": 10.59}}, "definitions": "A cell's barrier is the highest top on the lowest chain of hops found that takes the guest from its lowest site to a site at least 10 Å away, and counts from the lowest site. The search, in r²SCAN, pulled the guest from the low sites in many directions, ran elastic bands between some of them, converged the saddles that mattered, and relaxed to both sides of each. The other methods were run only at the first site and r²SCAN's one or two highest tops, so they can miss their own highest. It's that atom's own barrier, with no field and no other defect. The charge is the whole cell's, and the barrier has no correction for its images. The film's strain energy is that of its atoms as they stand, with the guest taken away, over the untouched film. Its lasting change compares the last site with the first, each emptied and relaxed. Two of the film's atoms count as bonded up to 0.33 Å over their covalent radii's sum, unless both are Si, Ge, B or P and they share two or more N, O or C neighbours. A bond is listed as broken or made only if their distance also changes by over 0.5 Å, and a metal's contacts with metals, Si or Ge aren't listed.", "this_charge's_mean_energy_over_the_stablest_at_mid-gap_eV": {"r²SCAN": 1.3, "HSE06": 1.51}, "mean_barrier_eV": {"r²SCAN": 0.88, "r²SCAN+rVV10": 0.85, "PBEsol": 0.7, "HSE06": 1.06, "DD-PBE0": 1.12}, "methods_spread_percent_of_r²SCAN's": 48, "methods_agree_on_the_cells'_order": true, "rates": {"about": "log₁₀ of the rate a second of such a move, from each method's mean barrier, with an assumed prefactor of 10¹³ a second, no field, and the film and the charge unchanged. An error of 0.2 eV is 1.5 powers of ten at 400 °C.", "100 °C": {"r²SCAN": 1.1, "r²SCAN+rVV10": 1.5, "PBEsol": 3.5, "HSE06": -1.3, "DD-PBE0": -2.1, "r²SCAN's_slowest_and_fastest_cells": [-3.2, 7.7]}, "400 °C": {"r²SCAN": 6.4, "r²SCAN+rVV10": 6.6, "PBEsol": 7.8, "HSE06": 5.1, "DD-PBE0": 4.6, "r²SCAN's_slowest_and_fastest_cells": [4.0, 10.1]}}, "by_cell": {"cell 1": {"search": "205 pulls and 4 bands met 41 sites and 13 converged saddles, in 5,522 force calls, of which the last 3,751 gained little or nothing.", "barrier_eV": {"r²SCAN": 1.2, "r²SCAN+rVV10": 1.13, "PBEsol": 0.99, "HSE06": 1.48, "DD-PBE0": 1.5}, "r²SCAN": {"lowest_site": {"film's_bonds_changed": "none", "neighbours_Å": "none (the nearest is O at 3.21)", "guest's_Bader_charge_e": 0.11, "cell's_moment_μB": 1.0, "guest's_Hirshfeld_moment_μB": 0.72, "highest_filled_level": {"over_the_film's_valence_edge_eV": 3.94, "share_on_the_guest": 0.72}, "lowest_empty_level": {"over_the_film's_valence_edge_eV": 4.98, "share_on_the_guest": 0.65}, "film's_strain_energy_eV": 0.0, "atoms_within_3.6_Å_of_the_guest_xyz": "O 0.63 -1.96 2.46; O -1.75 2.49 1.07; O -2.03 -1.29 -2.27; O 1.18 1.08 -3.17; O 2.90 -0.57 2.03; O 2.54 -1.02 -2.32"}, "highest_top": {"distance_from_the_lowest_site_Å": 10.3, "film's_bonds_changed_since_then": "none", "neighbours_Å": "O 2.46, O 2.55", "guest's_Bader_charge_e": 0.16, "cell's_moment_μB": 1.0, "guest's_Hirshfeld_moment_μB": 0.51, "highest_filled_level": {"over_the_film's_valence_edge_eV": 4.85, "share_on_the_guest": 0.5}, "lowest_empty_level": {"over_the_film's_valence_edge_eV": 5.54, "share_on_the_guest": 0.4}, "film's_strain_energy_eV": 0.58, "atoms_within_3.6_Å_of_the_guest_xyz": "O 2.17 0.56 -1.01; O -2.06 -1.43 -0.42; O 1.43 2.24 0.82; O -1.86 -0.29 2.04; Si -2.03 -1.65 1.20; Si 1.93 2.13 -0.73; H -1.68 2.56 0.74; O 0.65 2.66 -1.57; O -0.82 -2.65 1.53; O 1.11 -0.11 3.17; Si -1.71 -2.32 -1.73; O 2.20 -1.92 -1.68; O -0.24 -3.03 -1.63; Si -2.00 1.23 2.56; Si 3.15 -0.66 -1.32; O -2.34 2.26 1.37"}, "hops": [{"top_eV": 0.28, "neighbours_at_the_top_Å": "O 2.62, Si 3.01", "next_site_eV": 0.07, "neighbours_there_Å": "none (the nearest is H at 2.59)", "guest_moves_Å": 9.6, "film's_largest_move_Å": 0.7, "lesser_sites_passed": 3}, {"top_eV": 1.2, "neighbours_at_the_top_Å": "O 2.46, O 2.55", "next_site_eV": 0.8, "neighbours_there_Å": "O 2.51", "guest_moves_Å": 4.5, "film's_largest_move_Å": 0.7}], "film's_bonds_changed_at_the_end": "none", "lasting_change_in_the_film_eV": 0.0}}, "cell 2": {"search": "43 pulls and 3 bands met 31 sites and 5 converged saddles, in 1,203 force calls, until nothing was left to try.", "barrier_eV": {"r²SCAN": 0.39, "r²SCAN+rVV10": 0.39, "PBEsol": 0.25, "HSE06": 0.51, "DD-PBE0": 0.59}, "r²SCAN": {"lowest_site": {"film's_bonds_changed": "none", "neighbours_Å": "none (the nearest is O at 3.25)", "guest's_Bader_charge_e": 0.1, "cell's_moment_μB": 1.0, "guest's_Hirshfeld_moment_μB": 0.71, "highest_filled_level": {"over_the_film's_valence_edge_eV": 3.77, "share_on_the_guest": 0.71}, "lowest_empty_level": {"over_the_film's_valence_edge_eV": 4.82, "share_on_the_guest": 0.65}, "film's_strain_energy_eV": 0.01, "atoms_within_3.6_Å_of_the_guest_xyz": "O 2.26 -0.61 2.25; O -2.34 -1.73 1.57; O 3.18 -0.98 -0.14; O 0.59 -3.23 -1.06; O 0.72 0.26 -3.49"}, "highest_top": {"distance_from_the_lowest_site_Å": 10.8, "film's_bonds_changed_since_then": "none", "neighbours_Å": "H 2.19, O 2.65, O 2.65", "guest's_Bader_charge_e": 0.15, "cell's_moment_μB": 1.0, "guest's_Hirshfeld_moment_μB": 0.55, "highest_filled_level": {"over_the_film's_valence_edge_eV": 4.16, "share_on_the_guest": 0.49}, "lowest_empty_level": {"over_the_film's_valence_edge_eV": 5.13, "share_on_the_guest": 0.45}, "film's_strain_energy_eV": 0.24, "atoms_within_3.6_Å_of_the_guest_xyz": "H -1.01 -1.71 -0.92; O 1.35 -1.13 1.99; O -0.04 2.54 0.77; O -0.18 0.95 2.82; O -0.37 0.12 -2.98; O -1.16 -2.19 -1.77; O -0.41 2.45 -1.77; Si -1.07 3.02 -0.41; H 1.46 -0.15 -2.88; O 1.63 -2.86 -0.12; Si 0.57 -0.42 3.25; Si 1.44 -2.70 1.49; O -2.54 2.32 -0.22; Si -0.26 2.50 2.37; Si -1.05 -1.36 -3.14; Si -0.97 1.64 -3.04"}, "hops": [{"top_eV": 0.38, "neighbours_at_the_top_Å": "O 2.58", "next_site_eV": 0.07, "neighbours_there_Å": "none (the nearest is H at 2.58)", "guest_moves_Å": 6.1, "film's_largest_move_Å": 0.8, "lesser_sites_passed": 1}, {"top_eV": 0.19, "neighbours_at_the_top_Å": "H 2.18, O 2.53, O 2.62", "next_site_eV": 0.05, "neighbours_there_Å": "H 2.26", "guest_moves_Å": 3.6, "film's_largest_move_Å": 0.6}, {"top_eV": 0.39, "neighbours_at_the_top_Å": "H 2.19, O 2.65, O 2.65", "next_site_eV": 0.29, "neighbours_there_Å": "O 2.60", "guest_moves_Å": 3.5, "film's_largest_move_Å": 1.2, "lesser_sites_passed": 2}], "film's_bonds_changed_at_the_end": "none", "lasting_change_in_the_film_eV": 0.03}}, "cell 3": {"search": "532 pulls and 18 bands met 96 sites and 39 converged saddles, in 14,079 force calls, of which the last 3,979 gained little or nothing.", "barrier_eV": {"r²SCAN": 1.06, "r²SCAN+rVV10": 1.03, "PBEsol": 0.85, "HSE06": 1.21, "DD-PBE0": 1.27}, "r²SCAN": {"lowest_site": {"film's_bonds_changed": "none", "neighbours_Å": "O 2.68", "guest's_Bader_charge_e": 0.14, "cell's_moment_μB": 1.0, "guest's_Hirshfeld_moment_μB": 0.61, "highest_filled_level": {"over_the_film's_valence_edge_eV": 3.93, "share_on_the_guest": 0.56}, "lowest_empty_level": {"over_the_film's_valence_edge_eV": 4.94, "share_on_the_guest": 0.51}, "film's_strain_energy_eV": 0.0, "atoms_within_3.6_Å_of_the_guest_xyz": "H 1.50 -0.72 1.88; O -1.23 -2.29 0.63; H -0.50 -2.74 0.18; O -2.82 1.04 0.01; O 0.38 3.01 0.24; O -0.88 -1.81 -2.65; O -2.32 0.33 -2.40; O 2.28 -0.81 2.48; O -0.84 -1.41 3.12; O -1.56 2.56 1.86; O 2.85 -2.04 -0.83"}, "highest_top": {"distance_from_the_lowest_site_Å": 8.9, "film's_bonds_changed_since_then": "none", "neighbours_Å": "H 2.34, O 2.34, O 2.42, O 2.67", "guest's_Bader_charge_e": 0.18, "cell's_moment_μB": 1.0, "guest's_Hirshfeld_moment_μB": 0.46, "highest_filled_level": {"over_the_film's_valence_edge_eV": 4.57, "share_on_the_guest": 0.42}, "lowest_empty_level": {"over_the_film's_valence_edge_eV": 5.24, "share_on_the_guest": 0.37}, "film's_strain_energy_eV": 0.41, "atoms_within_3.6_Å_of_the_guest_xyz": "H 1.52 0.60 -1.67; O -0.34 -1.72 -1.56; O -0.24 2.40 0.13; O 1.15 -1.11 2.14; O 1.24 1.61 2.13; Si 0.75 0.28 2.91; Si -1.77 -1.41 -2.27; O 0.33 -3.16 0.57; Si 0.95 2.86 1.15; O 2.27 1.02 -2.15; Si 0.35 -3.13 -1.06; O -1.79 0.11 -2.82; O -0.85 0.29 3.24; Si -1.70 3.00 -0.32; Si 0.78 -2.69 2.06; O -2.95 -1.56 -1.16"}, "hops": [{"top_eV": 0.45, "neighbours_at_the_top_Å": "H 2.12, O 2.67, O 2.69, O 2.70", "next_site_eV": 0.06, "neighbours_there_Å": "O 2.63", "guest_moves_Å": 0.6, "film's_largest_move_Å": 2.0, "lesser_sites_passed": 2}, {"top_eV": 0.63, "neighbours_at_the_top_Å": "H 2.22, O 2.39, O 2.67", "next_site_eV": 0.12, "neighbours_there_Å": "H 2.23, O 2.65", "guest_moves_Å": 0.9, "film's_largest_move_Å": 1.4, "lesser_sites_passed": 4}, {"top_eV": 0.51, "neighbours_at_the_top_Å": "O 2.48, O 2.59", "next_site_eV": 0.14, "neighbours_there_Å": "none (the nearest is O at 3.09)", "guest_moves_Å": 6.6, "film's_largest_move_Å": 0.9, "lesser_sites_passed": 2}, {"top_eV": 0.51, "neighbours_at_the_top_Å": "O 2.48, O 2.59", "next_site_eV": 0.12, "neighbours_there_Å": "H 2.24, O 2.64", "guest_moves_Å": 6.6, "film's_largest_move_Å": 0.8, "lesser_sites_passed": 1}, {"top_eV": 0.9, "neighbours_at_the_top_Å": "O 2.44, O 2.56, O 2.68", "next_site_eV": 0.14, "neighbours_there_Å": "none (the nearest is H at 2.65)", "guest_moves_Å": 5.5, "film's_largest_move_Å": 1.4, "lesser_sites_passed": 4}, {"top_eV": 1.06, "neighbours_at_the_top_Å": "H 2.34, O 2.34, O 2.42, O 2.67", "next_site_eV": 0.2, "neighbours_there_Å": "none (the nearest is H at 2.71)", "guest_moves_Å": 10.4, "film's_largest_move_Å": 1.6, "lesser_sites_passed": 10}], "film's_bonds_changed_at_the_end": "none", "lasting_change_in_the_film_eV": 0.1}}}, "doubts": ["Some of these results are doubtful; see the notes after them."], "notes_on_the_results": {"doubts": ["In cell 1 a clearly lower chain also goes 10 Å, but was followed only as far as a shallow site, so the barrier may be too high."]}, "run_times": ["further relaxations at one charge, in r²SCAN at the searches' cutoff, in our DFT code, 3 runs (118 atoms): 64 to 80 s each on one H100.", "a stretch of the search for hops, in r²SCAN at the searches' cutoff, in our DFT code, 3 runs (118 atoms): 267 to 2,574 s each on one H100.", "single points in r²SCAN, with the search for lower states, in our DFT code, 9 runs (117 to 118 atoms): 44 to 532 s each on 8 vCPUs (AMD EPYC 9755).", "single points in r²SCAN, then r²SCAN+rVV10, then PBEsol, with the search for lower states, in our DFT code, 8 runs (118 atoms): 194 to 288 s each on 8 vCPUs (AMD EPYC 9755).", "single points in HSE06, then DD-PBE0, with the search for lower states, in our DFT code, 8 runs (118 atoms): 24 to 32 s each on one H100.", "relaxations of the film with the guest taken out, in r²SCAN at the searches' cutoff, in our DFT code, 3 runs (117 atoms): 141 to 185 s each on 4 vCPUs (AMD EPYC 9755)."]}